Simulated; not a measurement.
{"stack": "HfO₂/SiO₂ on Si(001)", "model": "The clean cell has 289 atoms and is 10.9 × 10.9 Å in the plane. It repeats 16 Å of Si, 6 Å of amorphous SiO₂, 10 Å of amorphous HfO₂ and 6 Å of amorphous SiO₂, with no vacuum. The cell is a periodic stack of 16 Å of Si(001), at its own r²SCAN lattice in the plane, and 10 Å of amorphous HfO₂, of about 9.5 g/cm³, with 6 Å of amorphous SiO₂ between them on each side. The channel's two faces have 24 Si–O and 4 Si–H bonds, and 2 Si–Si between their own atoms. The film has just enough oxygen to close every shell. The learned potentials NEP89 and PET-MAD melted the film and cooled it over about 160 ps, with restraints that kept the faces' chosen bonds, the layers and a small dipole, and kept it from crystallising. It was chosen from several such quenches for a clean gap and a weak field in the channel, in r²SCAN. r²SCAN made and undid 24 defects in it, to let it settle, and relaxed its atoms and its period. A real interface has many local structures, and this is only one model.", "method": "Plane-wave PAW DFT, with waves that fade out about a cutoff of 510 eV and end at 561, the one k-point (¼, ¼, ¼) and 0.01 eV of Gaussian smearing. The meta-GGA r²SCAN and the screened hybrid HSE06 each relaxed all the atoms, at a fixed lattice. A layer's band edges are calculated apart, in the same functional on a k-mesh, and lined up by the potential at its inner atoms. They are the bulk material's, and lack a thin layer's confinement, though a monolayer's are those of the lone sheet. A crystal's have r²SCAN's shift from spin–orbit coupling, which nothing else has, and a glass's lie in the tails of its bands. The edges of Si are its own crystal's, unstrained, over the whole zone and with r²SCAN's shift from spin–orbit coupling. The edges of amorphous SiO₂ are the mean highest filled and lowest empty levels of 6 bulk cells of about 110 atoms, less any on an atom that lacks a bond. They lie in its bands' tails, lack spin–orbit coupling, and in HSE06 scatter by 0.03 and 0.02 eV. Learned potentials quenched those cells, which were picked from more for a low energy and a wide gap, and DFT relaxed them. The edges of amorphous HfO₂ are the mean highest filled and lowest empty levels of 6 bulk cells of about 110 atoms. They lie in its bands' tails, lack spin–orbit coupling, and in HSE06 scatter by 0.10 and 0.05 eV. Learned potentials quenched those cells, which were picked from more for a low energy and a wide gap, and DFT relaxed them.", "known_errors": "Against 36 measured valence offsets at insulators, HSE06 was 0.73 eV off on average (36% of their size), mostly too low. That missed our marks, but beat predicting no change between like cases. Against 21 measured barriers for electrons, counted from either edge of the channel, HSE06 was 0.62 eV off on average (19% of their size). That missed our marks, but beat predicting no change between like cases. Laboratories differ by over 1 eV on several of these pairs, and many samples have an interlayer that these stacks lack. This stack's HSE06 barrier for holes from Si into amorphous SiO₂, as a mean over its interfaces, is 0.61 eV (14%) under the median of 4 laboratories' measurements. This stack's HSE06 barrier for holes from amorphous HfO₂ into amorphous SiO₂, as a mean over its interfaces, is 0.54 eV (53%) under the median of 2 laboratories' measurements. This stack's HSE06 barrier for electrons from the valence edge of Si into amorphous SiO₂, as a mean over its interfaces, is 0.63 eV (15%) under the median of 2 laboratories' measurements. So small an interface with a glass has a dipole of its own: over the unstrained models of SiO₂ on Si(001), HSE06's barrier for holes runs from 3.4 to 4.1 eV, a range of 18%. G₀W₀'s edges aren't shown to be better than the hybrids'. It has no vertex terms or vibrations, its gap of Si is 1.41 eV, or 26% over the 1.12 measured at room temperature, and a start from r²SCAN made seven crystals' gaps 6 to 15% narrower.", "band_offsets": [{"at": "interface 1, the upper (001) face of Si under SiO₂", "from": "Si", "into": "amorphous SiO₂", "barrier for holes, eV": {"HSE06": 3.95, "HISS": 4.44, "TASK": 3.73, "r²SCAN": 3.36}, "barrier for electrons, eV": {"HSE06": 2.39, "HISS": 2.69, "TASK": 3.76, "r²SCAN": 2.24}}, {"at": "interface 2, the first interface of SiO₂ with HfO₂", "from": "amorphous SiO₂", "into": "amorphous HfO₂", "barrier for holes, eV": {"HSE06": -0.31, "HISS": -0.39, "TASK": -0.33, "r²SCAN": -0.23}, "barrier for electrons, eV": {"HSE06": -1.61, "HISS": -1.79, "TASK": -2.85, "r²SCAN": -1.69}}, {"at": "interface 3, the second interface of SiO₂ with HfO₂", "from": "amorphous SiO₂", "into": "amorphous HfO₂", "barrier for holes, eV": {"HSE06": -0.64, "HISS": -0.75, "TASK": -0.66, "r²SCAN": -0.55}, "barrier for electrons, eV": {"HSE06": -1.28, "HISS": -1.44, "TASK": -2.52, "r²SCAN": -1.37}}, {"at": "interface 4, the lower (001) face of Si under SiO₂", "from": "Si", "into": "amorphous SiO₂", "barrier for holes, eV": {"HSE06": 3.77, "HISS": 4.29, "TASK": 3.57, "r²SCAN": 3.18}, "barrier for electrons, eV": {"HSE06": 2.57, "HISS": 2.84, "TASK": 3.93, "r²SCAN": 2.42}}], "layers": [{"material": "Si", "heights_angstrom": [-0.1, 15.7], "bulk_gap_eV": {"HSE06": 1.13, "HISS": 1.41, "TASK": 1.0, "r²SCAN": 0.76}, "the edges' shifts by G₀W₀ from HSE06, in the bulk crystal, eV": {"valence": -0.55, "conduction": -0.27}, "HSE06's slope of an electron's energy along z, eV/nm, by a fit that is drawn towards zero where the sites scatter": -0.03}, {"material": "amorphous SiO₂", "heights_angstrom": [15.7, 22.0], "bulk_gap_eV": {"HSE06": 7.47, "HISS": 8.54, "TASK": 8.5, "r²SCAN": 6.36}, "HSE06's slope of an electron's energy along z, eV/nm, by a fit that is drawn towards zero where the sites scatter": 0.71}, {"material": "amorphous HfO₂", "heights_angstrom": [22.0, 32.2], "bulk_gap_eV": {"HSE06": 5.55, "HISS": 6.36, "TASK": 5.32, "r²SCAN": 4.44}, "HSE06's slope of an electron's energy along z, eV/nm, by a fit that is drawn towards zero where the sites scatter": 0.02}, {"material": "amorphous SiO₂", "heights_angstrom": [32.2, 37.9], "bulk_gap_eV": {"HSE06": 7.47, "HISS": 8.54, "TASK": 8.5, "r²SCAN": 6.36}, "HSE06's slope of an electron's energy along z, eV/nm, by a fit that is drawn towards zero where the sites scatter": 0.14}], "this_cell's_own_gap_at_its_k_point_eV": {"HSE06": 1.61, "HISS": 1.92, "TASK": 1.49, "r²SCAN": 1.2}, "structure_in_HSE06": {"lattice_angstrom": [[10.888, 0.0, 0.0], [0.0, 10.888, 0.0], [1.076, -0.365, 37.944]], "symbols": ["Si", "Si", "Si", "Si", "Si", "Si", "Si", "Si", "Si", "Si", "Si", "Si", "Si", "Si", "Si", "Si", "Si", "Si", "Si", "Si", "Si", "Si", "Si", "Si", "Si", "Si", "Si", "Si", "Si", "Si", "Si", "Si", "Si", "Si", "Si", "Si", "Si", "Si", "Si", "Si", "Si", "Si", "Si", "Si", "Si", "Si", "Si", "Si", "Si", "Si", "Si", "Si", "Si", "Si", "Si", "Si", "Si", "Si", "Si", "Si", "Si", "Si", "Si", "Si", "Si", "Si", "Si", "Si", "Si", "Si", "Si", "Si", "Si", "Si", "Si", "Si", "Si", "Si", "Si", "Si", "Si", "Si", "Si", "Si", "Si", "Si", "Si", "Si", "Si", "Si", "Si", "Si", "Si", "Si", "Si", "Si", "O", "O", "O", "O", "O", "H", "O", "H", "O", "O", "O", "O", "O", "O", "O", "O", "O", "H", "O", "H", "O", "O", "Si", "O", "O", "Hf", "Hf", "O", "O", "Hf", "O", "O", "O", "O", "Si", "O", "O", "O", "Si", "Hf", "O", "Si", "O", "Hf", "Hf", "O", "O", "Hf", "O", "O", "O", "Hf", "O", "Hf", "O", "O", "O", "Si", "O", "O", "O", "O", "O", "Si", "O", "O", "O", "O", "O", "Si", "O", "Hf", "O", "Hf", "O", "O", "O", "Hf", "Si", "Hf", "O", "O", "O", "O", "Si", "Hf", "O", "O", "Si", "O", "O", "O", "Si", "O", "O", "O", "O", "O", "O", "O", "O", "Si", "O", "O", "O", "Hf", "Si", "Hf", "O", "Hf", "O", "Hf", "O", "O", "Si", "O", "O", "O", "O", "Hf", "Si", "O", "O", "O", "O", "Si", "O", "Si", "O", "O", "O", "Si", "O", "Hf", "O", "O", "O", "O", "O", "O", "O", "O", "Hf", "O", "O", "O", "Si", "O", "Hf", "O", "O", "O", "O", "Hf", "Si", "O", "Hf", "Si", "Hf", "O", "Si", "O", "O", "Hf", "O", "O", "O", "O", "O", "Hf", "O", "Hf", "Si", "O", "Si", "O", "O", "Hf", "Si", "O", "O", "Hf", "O", "O", "O", "Si", "Hf", "O", "Hf", "O", "Hf", "O", "O"], "positions_angstrom": [[1.6, 1.72, 0.42], [4.04, 3.84, 0.29], [2.01, 7.05, 0.37], [4.11, 9.39, 0.43], [7.51, 1.79, 0.58], [9.18, 3.57, 0.62], [7.21, 6.97, 0.5], [9.47, 9.26, 0.27], [0.11, 2.76, 1.86], [2.83, 0.05, 1.62], [0.25, 8.14, 1.54], [3.03, 5.46, 1.71], [5.68, 2.78, 1.66], [8.49, 0.01, 1.71], [5.64, 8.19, 1.75], [8.31, 5.38, 1.8], [1.56, 4.16, 3.07], [4.27, 1.37, 2.98], [1.53, 9.53, 3.0], [4.35, 6.8, 3.13], [6.93, 4.1, 3.16], [9.79, 1.29, 3.19], [7.04, 9.57, 3.05], [9.79, 6.79, 3.0], [0.26, -0.06, 4.49], [2.93, 2.74, 4.37], [0.22, 5.49, 4.44], [2.92, 8.18, 4.38], [5.63, 0.02, 4.38], [8.35, 2.7, 4.43], [5.65, 5.46, 4.53], [8.41, 8.16, 4.36], [1.61, 1.37, 5.78], [4.25, 4.08, 5.8], [1.57, 6.84, 5.78], [4.29, 9.54, 5.76], [6.98, 1.36, 5.78], [9.74, 4.09, 5.77], [7.06, 6.83, 5.8], [9.74, 9.49, 5.79], [0.22, 2.73, 7.12], [2.95, 0.02, 7.15], [0.21, 8.16, 7.16], [2.91, 5.47, 7.13], [5.64, 2.73, 7.13], [8.36, -0.01, 7.11], [5.66, 8.19, 7.13], [8.4, 5.45, 7.15], [1.56, 4.11, 8.48], [4.32, 1.38, 8.51], [1.57, 9.53, 8.49], [4.3, 6.81, 8.48], [7.0, 4.08, 8.49], [9.72, 1.36, 8.47], [7.03, 9.54, 8.49], [9.75, 6.8, 8.53], [0.17, -0.02, 9.82], [2.96, 2.78, 9.82], [0.21, 5.44, 9.87], [2.95, 8.18, 9.84], [5.7, 0.02, 9.86], [8.35, 2.7, 9.84], [5.65, 5.44, 9.85], [8.37, 8.17, 9.86], [1.56, 1.38, 11.06], [4.32, 4.1, 11.26], [1.59, 6.82, 11.2], [4.36, 9.53, 11.19], [7.03, 1.36, 11.27], [9.68, 4.08, 11.18], [6.99, 6.81, 11.21], [9.71, 9.53, 11.25], [0.17, 2.65, 12.42], [2.97, 0.09, 12.39], [0.22, 8.17, 12.56], [2.97, 5.52, 12.59], [5.68, 2.73, 12.64], [8.33, -0.04, 12.68], [5.68, 8.18, 12.62], [8.34, 5.46, 12.56], [1.53, 4.04, 13.69], [4.28, 1.31, 13.91], [1.67, 9.61, 13.73], [4.26, 6.92, 14.03], [7.01, 4.12, 14.01], [9.78, 1.32, 13.91], [7.0, 9.48, 14.14], [9.73, 6.82, 13.91], [0.56, 0.18, 15.14], [2.62, 2.52, 15.05], [0.04, 5.18, 15.05], [3.28, 8.78, 15.2], [5.1, -0.49, 15.21], [8.72, 2.97, 15.17], [5.86, 5.77, 15.3], [8.24, 7.85, 15.45], [-1.05, 4.08, 15.64], [1.57, 1.39, 15.58], [7.06, 6.77, 15.75], [0.32, -0.63, 16.54], [3.04, 3.33, 16.39], [0.83, 5.8, 16.14], [2.5, 8.67, 16.67], [5.37, -0.06, 16.62], [8.17, 2.2, 16.5], [5.12, 5.4, 16.71], [8.91, 8.1, 16.93], [9.4, 7.74, 38.16], [3.94, 2.35, 38.11], [4.1, 7.89, 37.9], [1.87, 1.25, 36.92], [5.44, 3.79, 36.63], [2.88, 5.9, 36.91], [5.83, 9.6, 37.16], [8.15, 0.79, 37.07], [10.73, 3.62, 37.23], [7.86, 6.0, 36.98], [10.8, 9.22, 36.62], [13.47, 3.39, 17.94], [2.66, 1.91, 18.55], [-10.74, 11.18, 22.33], [19.76, 2.51, 28.38], [19.18, 7.6, 26.78], [12.82, 6.92, 28.07], [6.21, -0.72, 24.89], [14.49, -0.51, 30.53], [16.15, 15.06, 21.44], [-7.19, 8.79, 26.03], [10.04, 5.93, 17.98], [28.24, -5.86, 23.83], [9.99, 3.44, 34.75], [2.84, 3.17, 22.17], [12.83, -10.03, 31.61], [7.47, -0.93, 32.33], [3.01, 7.21, 22.37], [-7.52, 5.48, 28.49], [5.4, -11.28, 29.65], [7.53, 0.56, 20.25], [17.25, -4.22, 21.5], [16.88, -2.08, 21.29], [22.71, 2.73, 27.16], [-4.2, 6.29, 26.33], [14.13, 5.78, 21.67], [7.49, 3.63, 25.02], [-6.15, -4.92, 32.95], [29.07, 14.37, 29.41], [9.88, 11.0, 32.28], [16.48, -8.99, 29.2], [12.34, 0.79, 26.86], [20.84, 5.87, 28.75], [24.48, -7.86, 25.89], [6.21, 1.57, 35.52], [20.15, 12.77, 30.27], [10.76, 19.03, 35.37], [14.31, -3.25, 34.82], [11.44, 1.27, 19.88], [2.44, 5.22, 34.42], [30.62, 26.66, 23.94], [27.63, -8.39, 31.25], [5.31, 4.65, 18.11], [8.8, 2.51, 35.27], [9.17, 7.86, 32.2], [10.35, -1.93, 21.61], [7.06, 1.22, 21.63], [-5.98, -7.19, 28.47], [7.71, 8.42, 31.95], [13.12, -7.09, 28.32], [6.51, 4.93, 27.9], [5.94, -5.32, 19.29], [22.05, -3.01, 32.14], [11.18, -2.17, 33.94], [-3.63, 12.04, 28.18], [4.15, 8.25, 21.88], [17.71, -0.23, 26.75], [-1.09, 7.52, 18.18], [2.15, -3.56, 26.01], [9.26, 7.46, 35.26], [9.54, 15.54, 30.77], [11.0, 3.08, 25.26], [0.95, 6.99, 35.74], [15.72, 2.61, 32.52], [6.57, 0.87, 23.52], [11.27, -16.96, 23.15], [13.29, -3.66, 32.26], [7.82, 1.25, 35.57], [11.25, -15.95, 32.62], [24.98, 9.85, 32.7], [14.61, 12.41, 29.9], [21.27, 1.04, 21.05], [7.81, -6.34, 21.09], [11.95, 3.7, 31.67], [6.51, 7.6, 32.76], [6.5, -2.05, 27.56], [14.38, 2.52, 35.35], [8.4, 12.89, 24.0], [5.58, -17.75, 25.93], [10.63, 10.63, 24.73], [17.27, -4.94, 33.1], [8.27, 21.85, 34.55], [-7.54, 29.01, 24.05], [6.66, -0.8, 19.97], [13.24, 2.99, 30.21], [2.45, 6.47, 35.44], [5.76, 8.35, 29.39], [0.34, 8.26, 18.2], [10.89, -10.39, 30.58], [11.79, -12.41, 30.88], [15.33, 9.21, 24.13], [16.32, 14.2, 33.86], [7.82, 12.61, 32.64], [8.41, 0.26, 32.93], [1.28, -12.64, 26.87], [9.63, 4.91, 35.31], [1.97, 10.27, 18.68], [4.88, 12.84, 23.57], [0.69, 9.25, 23.13], [10.49, 4.51, 18.63], [20.67, 27.79, 26.6], [15.3, 8.5, 30.9], [6.47, -7.35, 17.89], [10.7, 4.74, 20.21], [10.58, -6.38, 31.98], [7.19, 5.85, 34.52], [13.62, 11.37, 33.0], [3.83, -17.15, 23.85], [13.78, 5.12, 30.38], [13.66, 9.73, 28.88], [5.11, 2.79, 35.38], [-2.91, 14.66, 26.91], [7.57, -4.24, 23.32], [12.47, 1.84, 23.72], [12.81, 0.79, 34.32], [33.58, 12.77, 29.36], [23.14, 16.39, 25.45], [25.29, 3.4, 32.06], [3.82, 4.22, 18.61], [9.22, 3.5, 18.47], [25.52, -4.85, 26.51], [3.13, 1.06, 22.77], [29.15, -2.66, 30.38], [13.81, 11.5, 20.86], [9.02, 7.77, 19.62], [1.96, 1.95, 35.46], [20.81, 1.47, 27.05], [21.31, 6.05, 24.73], [21.27, 3.93, 28.2], [-2.87, -15.59, 28.55], [21.95, -3.94, 30.11], [20.2, 6.59, 22.06], [18.81, 14.14, 31.4], [7.86, 2.72, 17.99], [7.85, -2.32, 22.03], [-0.46, 12.45, 23.95], [2.06, 11.66, 19.51], [15.92, 27.71, 24.99], [-8.3, 20.87, 23.28], [8.48, 6.06, 35.49], [9.79, 3.6, 33.1], [20.92, 13.32, 21.89], [9.71, 4.48, 21.82], [9.97, -2.94, 28.02], [-1.77, 22.04, 20.45], [28.34, -9.19, 25.53], [1.55, 18.61, 22.15], [19.61, -3.43, 24.78], [14.95, 7.97, 32.96], [4.24, 1.13, 32.88], [10.52, 10.44, 26.79], [9.2, 8.0, 21.21], [8.61, -1.11, 26.52], [3.88, 15.28, 22.2], [11.95, 14.89, 18.07], [14.6, -10.54, 25.07], [15.42, 13.09, 25.71], [1.29, 9.37, 17.52], [0.63, 13.77, 35.1], [5.87, -14.15, 24.04], [13.41, 16.09, 32.46], [4.69, 0.92, 27.35], [7.07, -5.96, 32.1], [-0.27, -0.55, 28.87], [6.37, 5.2, 20.8], [24.79, -0.4, 26.91], [11.45, -3.04, 24.66], [12.72, 3.85, 24.18], [16.3, -0.61, 22.58], [11.72, 8.52, 28.98], [26.99, -4.47, 28.85], [-3.42, 1.51, 18.96]]}, "run_times": ["r²SCAN relaxation (289 atoms): 156 s on 16 vCPUs (AMD EPYC).", "r²SCAN single point with a search for lower states in the DFT code (289 atoms): 184 s on 32 vCPUs (AMD EPYC).", "HSE06 relaxation (289 atoms): 481 s on 32 vCPUs (AMD EPYC).", "HSE06 single point with a search for lower states in the DFT code (289 atoms): 74 s on one H100.", "HISS single point with a search for lower states in the DFT code (289 atoms): 100 s on one H200.", "TASK single point with a search for lower states in the DFT code (289 atoms): 215 s on 32 vCPUs (AMD EPYC)."]}